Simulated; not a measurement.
{"formula": "Tb2Ti2O5S2", "space_group": "I4/mmm", "property": "point defect", "of": {"defect": "V on Ti's site"}, "method": {"name": "r²SCAN supercell at one k-point, searched from several starting structures in PBEsol, corrected for its size, and set against HSE06's band edges", "program": "VASP 6.6.1, with our DFT code for the band edges and the permittivity, and pydefect 0.10.1 for the correction", "known_error": "Twenty-nine levels of Ti to Cu, nearly all in tetrahedral semiconductors, were 0.2 eV from measured ones on average, but both in gaps of over 3.5 eV were 0.8 too high; formation energies were 0.5 eV off for Schottky and Frenkel pairs, nearly all in halides, and a like calculation of neutral oxygen vacancies was 0.8 eV off."}, "notes": ["Charges from +1 to −1 were calculated, in a supercell of 99 atoms whose images lie 11.3 Å apart. There, at one mean-value k-point, away from Γ, VASP relaxed 15 defect structures with PBEsol, and then, with r²SCAN, the best at each charge that the defect held. A relaxation stops, often at its first step in the second functional, once it is predicted to gain under 4 meV more in the first or 8 meV in the second, and that gain is counted. One that runs out of steps may have up to 50 meV left. The size correction (after Kumagai and Oba) uses a static permittivity of 24 to 42 by axis.", "Only the nearest neighbours are listed, so longer bonds may be left out.", "The remaining notes are on the crystal's structure and ground state.", "Tb is calculated as trivalent, with its 4f electrons held in the core, so their moment and levels are left out. Its PAW file is pslibrary's, regenerated with an added f projector that was set by agreement with VASP.", "Tb's filled 4f level can really lie above the anions' bands, and narrow the gap greatly."], "caution": "Some of these results are doubtful; see the notes after them.", "values": {"stable_charges": null, "transition_levels": null, "formation_energy_with_fermi_level_at_valence_band_top_eV": null, "formation_energy_with_fermi_level_in_mid_gap_eV": null}, "structure": {"cell": {"a": 3.778, "c": 22.951}, "sites": [["Tb", "4e", 0, 0, 0.3339], ["Ti", "4e", 0, 0, 0.0783], ["O", "2a", 0, 0, 0], ["O", "8g", 0, 0.5, 0.099], ["S", "4e", 0, 0, 0.2046]], "relaxed_in": "r²SCAN", "starting_structure": "a measured one from the Crystallography Open Database"}, "ground_state": {"method": "r²SCAN", "program": "our DFT code", "energy_above_hull_meV_per_atom": 0, "magnetic_order_without_4f_moments": "none"}, "notes_on_the_results": {"notes": ["The band edges are HSE06's, by our DFT code, 1.9 eV apart. Aligned by the mean electrostatic potential, HSE06's valence-band top lies 0.34 eV below r²SCAN's, and its conduction-band bottom 0.47 eV above r²SCAN's, whose gap is 1.08 eV with the supercell's settings. The 4f electrons of Tb are held in the core, so any band edge, level or trapping that they would bring is left out. Unless it is said below, a deep level stays put while those edges move, so its depth changes by that edge's shift.", "The defect's levels aren't settled, since at a charge of +1 a run didn't finish or didn't settle.", "The study goes on without counting those runs of the defect, so none of the numbers below is settled. As the Fermi level rises through the gap, the defect's charge goes from +1 to 0, then −1. (+1/0) lies 0.49 eV above the valence-band top and 1.41 eV below the conduction-band bottom. (0/−1) lies 1.19 eV above the valence-band top and 0.71 eV below the conduction-band bottom.", "At a charge of +1, it has 5 O at 1.70 to 1.88 Å, where Ti had 5 O at 1.80 to 1.95 Å. At a charge of 0, with one unpaired electron and 85% of the atoms' spin on one V, it has 5 O at 1.72 to 1.95 Å, where Ti had 5 O at 1.80 to 1.95 Å. At a charge of −1, with two unpaired electrons and 77% of the atoms' spin on one V, it has 5 O at 1.85 to 2.02 Å, where Ti had 5 O at 1.80 to 1.95 Å.", "Formation energy, not settled: 0.54 eV with the Fermi level in mid-gap (0.06 eV at the valence-band top and −0.16 eV at the conduction-band bottom), under the conditions of growth that favour the defect most, with chemical potentials, counted from the elements at 0 K, of −2.65 eV for V and −4.43 eV for Ti, in equilibrium with solid Tb₂O₂S from the Materials Project, solid V₃S₄ from the Materials Project, solid V₅S₈ from the Materials Project and solid TbVO₄ from the Materials Project. Where the energy is below zero, the defect would form until it had moved the Fermi level. The competing phases have Tb only as trivalent, so a real phase with another valence could raise the defect's least cost.", "At a charge of −1 the defect can capture a hole from the valence-band top, which frees 1.19 eV. Its luminescence isn't settled, since its levels aren't, so these numbers are only for information. The atoms then move, by 1.7 amu^½ Å in mass-weighted distance, and give 0.66 eV to phonons, so the emission peaks at 0.53 eV. Of that relaxation, 0.22 eV is the correction for the cell's size, mostly for the ions' polarisation beyond it. The motion and its forces are only those within the cell. By the forces that set off that motion, the phonons' mean energy is 79 meV, and so the Huang–Rhys factor is 8.3. That makes the band 0.54 eV wide at half its height in the cold, and 0.56 eV at 300 K. The two states' parabolas cross 0.11 eV up, which is the classical barrier to capture without light. Any error in HSE06's gap passes into these energies.", "At a charge of +1 at least one starting structure didn't settle, or rearranged the whole cell, and is left out. Where V has a partly filled d or f shell, its levels are less sure, since r²SCAN misplaces such a shell.", "The remaining notes are on the crystal's structure and ground state.", "At its size, the gap in r²SCAN is typically 20 to 40% too narrow, by our tests, and can be under half the real one."]}, "run_times": {"this_property": ["Our DFT code, r²SCAN single point (11 atoms, 72 k-points): 11 s on 4 vCPUs (AMD EPYC).", "Our DFT code, HSE06 single point with band energies (11 atoms, 147 k-points, bands at 1 k-point): 84 s on 16 vCPUs (AMD EPYC).", "Our DFT code, r²SCAN single point with band energies (11 atoms, 144 k-points, bands at 4 k-points): 11 s on 4 vCPUs (AMD EPYC).", "Our DFT code, r²SCAN DFPT Γ-point phonons, permittivity and Born charges with their ground state (11 atoms, 128 k-points, 512-point k-mesh for the field's response in a reduced basis, 1,536-point k-mesh for the sum of the electric susceptibility): 8.1 min on 16 vCPUs (AMD EPYC).", "pydefect, finite-size charge corrections, 14 runs: 1 to 3 s each on 4 vCPUs (AMD EPYC), summing to 36 s.", "Its runs, timed or not, include those on the perfect crystal, and any on an element, but not those behind its hull of competing phases."]}}